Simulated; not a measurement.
{"formula": "Tl3Bi2InTe6", "space_group": "C2/m", "property": "orbital make-up of the electronic states", "method": {"name": "r²SCAN+rVV10, with Löwdin's projections of the states", "program": "our DFT code", "known_error": "In our tests on 61 crystals, our DFT code and VASP agreed within 0.05 eV on a centre and 1 point on a share nine times in ten, but another choice of orbitals often changes a share by 10 to 60% of itself, and typically moves a centre by 0.1 eV, or by 0.3 for an early metal's d and 0.7 for a metal's p."}, "notes": ["Our DFT code projects the states on free atoms' orbitals, made orthogonal by Löwdin's method, and our own script averages over energy, so counts and shares are approximate.", "A shell's centre is the mean energy of the middle 80% of its filled states, over all its element's atoms, and its marks are the means around their 10% and 90% points. Its count includes its share of the bonds, so a formally empty shell has one too.", "Energies are from the valence-band top, and states are counted down to −17 eV. A shell may have gaps between its marks, so its centre is a mean and needn't be a level. Weight in a distant band can pull a mark far out, and the centre too.", "The shares of the highest filled and the lowest empty state are means over any states that are degenerate with them. Those within 0.3 eV can differ, since a flatter band nearby can outweigh that state.", "The rest of the states lies in shells that aren't named, such as most elements' outer s, or in no orbital, as between the atoms.", "These states are calculated without spin–orbit coupling, which would split Bi 6p, In 5p, Te 5p and Tl 6p, and could mix or swap the make-up of the band edges.", "The remaining notes are on the crystal's structure and ground state.", "The ground state's two gaps alone don't show whether spin–orbit coupling has inverted the bands.", "Without spin–orbit coupling, the gap in r²SCAN+rVV10 of a compound of Pb, Bi or Po can be far wider than the real one, as it is in PbTe and Bi₂Te₃.", "With spin–orbit coupling a gap in r²SCAN+rVV10 is usually too narrow, unless the bands are inverted, so it needn't be nearer the real one than the gap without."], "values": {"filled_shells": {"Tl 6s": {"electrons_per_atom": 1.9, "centre_eV": -5.18, "lower_mark_eV": -6.6, "upper_mark_eV": -1.1}, "Tl 6p": {"electrons_per_atom": 1.2, "centre_eV": null, "lower_mark_eV": null, "upper_mark_eV": -1.3}, "Bi 6s": {"electrons_per_atom": 2.0, "centre_eV": -10.97, "lower_mark_eV": -13.0, "upper_mark_eV": -4.8}, "Bi 6p": {"electrons_per_atom": 2.6, "centre_eV": null, "lower_mark_eV": null, "upper_mark_eV": -1.9}, "In 5s": {"electrons_per_atom": 1.1, "centre_eV": -5.95, "lower_mark_eV": -10.6, "upper_mark_eV": -4.1}, "In 5p": {"electrons_per_atom": 1.8, "centre_eV": null, "lower_mark_eV": null, "upper_mark_eV": -1.8}, "Te 5s": {"electrons_per_atom": 1.8, "centre_eV": -10.98, "lower_mark_eV": -12.4, "upper_mark_eV": -7.8}, "Te 5p": {"electrons_per_atom": 4.3, "centre_eV": -2.42, "lower_mark_eV": -5.3, "upper_mark_eV": -0.9}}, "shares_within_0.3_eV_of_the_valence_band_top_percent": {"Te 5p": 63, "Tl 6s": 20, "Bi 6p": 6, "Te 5s": 3, "Tl 6p": 3, "In 5p": 2, "In 5s": 1, "the rest": 1}, "shares_within_0.3_eV_of_the_conduction_band_bottom_percent": {"Te 5p": 36, "In 5s": 27, "Tl 6p": 20, "Bi 6p": 9, "Te 5s": 2, "Tl 6s": 2, "In 5p": 1, "the rest": 3}, "shares_of_the_highest_filled_state_percent": {"Te 5p": 67, "Tl 6s": 21, "Bi 6p": 5, "Te 5s": 3, "In 5p": 2, "Tl 6p": 1, "In 5s": 1, "the rest": 1}, "shares_of_the_lowest_empty_state_percent": {"Te 5p": 27, "In 5s": 25, "Tl 6p": 22, "Bi 6p": 16, "Te 5s": 3, "Tl 6s": 2, "the rest": 4}}, "structure": {"cell": {"a": 7.713, "b": 13.342, "c": 8.3, "beta": 108.06}, "sites": [["Tl", "2a", 0, 0, 0], ["Tl", "4g", 0, 0.3279, 0], ["Bi", "4h", 0, 0.1658, 0.5], ["In", "2d", 0, 0.5, 0.5], ["Te", "4i", 0.2547, 0, 0.7236], ["Te", "8j", 0.2326, 0.3401, 0.7187]], "relaxed_in": "r²SCAN+rVV10", "starting_structure": "a calculated one from the Alexandria database"}, "ground_state": {"method": "r²SCAN+rVV10", "program": "our DFT code", "energy_above_hull_meV_per_atom": 28, "magnetic_order": "none"}, "notes_on_the_results": {"notes": ["Part of Tl 6p lies far down, among the s bands, which pull its lower mark down to −11.4 eV, and can pull its centre too, which comes out at −4.06 eV, so neither is given as a value.", "Part of Bi 6p lies far down, among the s bands, which pull its lower mark down to −8.9 eV, and can pull its centre too, which comes out at −3.69 eV, so neither is given as a value.", "Part of In 5p lies far down, among the s bands, which pull its lower mark down to −11.8 eV, and can pull its centre too, which comes out at −4.97 eV, so neither is given as a value."]}, "run_times": {"this_property": ["Our DFT code, r²SCAN+rVV10 single point with density of states (12 atoms, 100 k-points, 567-point k-mesh for the density of states): 1.8 min on 16 vCPUs (Intel Xeon)."]}}